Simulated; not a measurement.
{"formula": "Ga4As3P", "space_group": "P-43m", "property": "core-level binding energy in X-ray photoemission", "of": {"line": "P 2p3/2"}, "method": {"name": "HSE06 without the valence electrons' spin–orbit coupling, with a core electron taken out of one atom in a supercell of 32 atoms, and the valence electrons relaxed (ΔSCF)", "program": "dft", "known_error": "In our tests without moments, this calculation in HSE06 missed 25 measured lines of B to Ti by 0.45 eV on average, mostly on the low side."}, "notes": ["The hole leaves the supercell charged. The DFT code adds 0.21 eV for its periodic images, with the electrons' permittivity of 10.9 that it gives in r²SCAN.", "Counted from the valence band's top, an energy tells as much of that top as of the atom's charge, and a spectrum that is counted from the Fermi level would lie higher.", "The energies are the calculation's own, with no measured line to set their scale. In the supercell, the DFT code's search for a lower state of the electrons was off. Satellites, vibrations and surfaces are left out.", "The remaining notes are on the crystal's structure and ground state.", "The gap in r²SCAN is typically 20 to 30% too narrow, by our tests."], "values": {"binding_energy_from_the_valence_band_top_eV": 128.26, "counted_from": "the valence band's top"}, "structure": {"cell": {"a": 5.611}, "sites": [["Ga", "4e", 0.2457, 0.2457, 0.2457], ["As", "3c", 0, 0.5, 0.5], ["P", "1a", 0, 0, 0]], "relaxed_in": "r²SCAN", "starting_structure": "an ordered model of a disordered alloy, made by putting other elements into a structure from the Materials Project or the Crystallography Open Database and relaxing it with the learned potential PET-OMat"}, "ground_state": {"method": "r²SCAN", "program": "dft", "energy_above_hull_meV_per_atom": 5, "magnetic_order": "none"}, "notes_on_the_results": {"notes": ["The same calculation in plain r²SCAN gives 130.32 eV. Part of that difference is the core's own, and alike in all of the element's crystals."]}, "run_times": {"this_property": ["HSE06 single point (8 atoms, 108 k-points): 17 s on 16 vCPUs (AMD EPYC).", "r²SCAN DFPT permittivity and Born charges with their ground state (8 atoms, 5×5×5 k-mesh, 8×8×8 k-mesh for the density and further k-points of its own for the field's response): 55 s on 4 vCPUs (AMD EPYC).", "pydefect, image-charge correction: 1 s on 4 vCPUs (Intel Xeon).", "HSE06 ΔSCF core-level binding energy from a ground state and a spin-polarised core-hole run (32 atoms, 3×3×3 k-mesh): 11 min on 16 vCPUs (AMD EPYC).", "r²SCAN single point (8 atoms, 108 k-points): 5 s on 4 vCPUs (AMD EPYC).", "r²SCAN ΔSCF core-level binding energy from a ground state and a spin-polarised core-hole run (32 atoms, 3×3×3 k-mesh): 34 s on 16 vCPUs (AMD EPYC).", "Together these used 3.3 vCPU-hours."]}}